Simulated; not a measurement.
{"formula": "TiFe6Sn6", "space_group": "P6/mmm", "property": "Bader charges", "method": {"name": "r²SCAN, with Bader's analysis of the density", "program": "our DFT code", "known_error": "In our tests on over 100 crystals, our DFT code's and VASP's mean charges of an element differed by 0.01 e in the median, and by about 0.3 e at most, in perchlorates, where our DFT code's match a calculation with all the electrons."}, "notes": ["Sites are numbered by element in the order of the structure's list, and are given only where an element's atoms differ by 0.05 e or more.", "A Bader charge is not an oxidation state: in a salt it's usually smaller, and in an alloy it also counts how the atoms share the space.", "Our own script averages the atoms' charges, and gives any maximum of the density on a bond between two like atoms of a non-metal or metalloid to those atoms.", "Electrons between the atoms, as in an electride, count as an atom's unless the density has a maximum there.", "The values leave out spin–orbit coupling.", "The remaining notes are on the crystal's structure and ground state.", "r²SCAN puts the magnetic metals Cr, Fe and Co too low in energy beside many of their compounds, so one that has been made can seem unstable, most of all where that element is among its competing phases. r²SCAN puts grey tin, the reference for Sn, about 0.1 eV per atom too far below white tin, the metal (against the real difference in Mehl et al., arXiv:2010.07168). So a metal's formation energy can be about 0.1 eV too high for each Sn atom, as our fit to measured intermetallics also finds, with a wide scatter. That changes its energy above the hull only where elemental Sn is a competing phase.", "r²SCAN can give a metal moments that are too large, or that the real one lacks, and can choose the wrong order."], "values": {"mean_charges_e": {"Ti": 1.19, "Fe": 0.03, "Sn": -0.22}, "charges_of_unlike_sites_e": {"Sn1": -0.46, "Sn2": 0.06, "Sn3": -0.28}, "mean_basin_volumes_Å3": {"Ti": 12.7, "Fe": 13.1, "Sn": 21.3}}, "structure": {"cell": {"a": 5.323, "c": 8.918}, "sites": [["Ti", "1a", 0, 0, 0], ["Fe", "6i", 0.5, 0, 0.2476], ["Sn", "2c", "1/3", "2/3", 0], ["Sn", "2d", "1/3", "2/3", 0.5], ["Sn", "2e", 0, 0, 0.3193]], "relaxed_in": "r²SCAN", "starting_structure": "a guess, made by putting other elements into a known structure and scaling its cell"}, "ground_state": {"method": "r²SCAN", "program": "our DFT code", "energy_above_hull_meV_per_atom": 76, "magnetic_order": "antiferromagnetic"}, "run_times": {"this_property": ["Our DFT code, r²SCAN single point with Bader charges (13 atoms, 600 k-points, spin-polarised): 56 s on 16 vCPUs (AMD EPYC)."]}}